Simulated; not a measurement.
{"formula": "HgS", "space_group": "P6_3mc", "property": "relaxed structure and formation energy", "method": {"name": "r²SCAN+rVV10", "program": "our DFT code", "known_error": "On compounds with a large volume per atom in our tests, it missed measured formation enthalpies by 0.06 eV per atom and volumes by 1.7% on average. Its competing phases and elements may have used any of our builds. Put on one zero, their energies agreed within 0.13 meV per atom in nine of ten, but about one magnetic run in fifty ended in another state."}, "notes": ["A learned potential took the relaxation's first steps, and DFT finished it. No distortion of lower symmetry was looked for, except any that an order of spins or orbitals brings, so the crystal may be unstable against one.", "The values with spin–orbit coupling rest on a further run, with no atom moved. All the others leave it out. In our tests on six compounds, our DFT code and VASP differed by 0.01 eV per atom on average in the coupling's effect on the formation energy.", "The hull is built from a list of measured and predicted phases of these elements, in the same method. Most of those were relaxed by a learned potential and then loosely by DFT, which in a few left the potential's cell as it was.", "The relaxed crystal is itself among the listed phases, one from the Materials Project."], "caution": "Some of these results are doubtful; see the notes after them.", "values": {"formation_energy_eV_per_atom": -0.198, "energy_above_hull_meV_per_atom": 44, "cohesive_energy_eV_per_atom": 2.11, "band_gap_eV": 0.0, "states_at_fermi_level_per_eV_per_atom": 0.003, "unenhanced_sommerfeld_coefficient_mJ_per_K2_per_mol_of_atoms": 0.007, "density_g_per_cm3": 7.54, "volume_Å3_per_atom": 25.62, "magnetic_order": "none", "formation_energy_with_spin_orbit_eV_per_atom": -0.21, "band_gap_with_spin_orbit_eV": 0.0, "states_at_fermi_level_with_spin_orbit_per_eV_per_atom": 0.0, "dimensions_of_bonding": 3, "is_polar": true, "nearest_neighbours_Å": {"Hg–S": 2.55}, "neighbours": {"Hg": "4 S (3 at 2.55 and 1 at 2.56 Å) [HgS₄ tetrahedron]", "S": "4 Hg (3 at 2.55 and 1 at 2.56 Å)"}, "lowest_mixture_of_other_formulas": [{"formula": "Hg3S2", "space_group": "Fdd2", "share_of_atoms": 0.833, "formation_energy_eV_per_atom": -0.1, "structure_is_from": "Alexandria"}, {"formula": "S", "share_of_atoms": 0.167}], "energy_above_that_mixture_meV_per_atom": -115}, "measured": ["Measured on HgS (α, P3121): band gap 2.03 eV (direct).", "Measured on HgS (red HgS, P3121): band gap 2.1 eV.", "Measured on HgS (α (trigonal)): band gap 2.0 eV.", "Measured on HgS (phase not stated): cohesive energy 398.3 kJ/mol (298 K).", "Measured on HgS (F-43m): cohesive energy 95 kcal/mol (four-coordinate structure).", "Measured on HgS (cinnabar, P3121): density 8.09 g/cm³.", "Measured on HgS (trigonal, red, P3121): density 8.1 g/cm³ (293 K).", "Measured on HgS (P3121): density 8.09 g/cm³ (vermilion).", "Measured on HgS (cinnabar, P3121): formation enthalpy -13.9 kcal/mol (298 K).", "Measured on HgS (phase not stated): formation enthalpy -58.2 kJ/mol, or -0.302 eV/atom (298 K).", "Measured on HgS (phase not stated): formation enthalpy -58.2 kJ/mol (298 K).", "Measured on HgS (F-43m): volume 25.05 Å³/atom (diffraction)."], "structure": {"cell": {"a": 4.17, "c": 6.805}, "sites": [["Hg", "2b", "1/3", "2/3", 0], ["S", "2b", "1/3", "2/3", 0.3762]], "relaxed_in": "r²SCAN+rVV10", "before_relaxation": {"source": "a calculated one from the Open Quantum Materials Database", "space_group": "P6_3mc", "cell": {"a": 4.24, "c": 6.919}, "sites": [["Hg", "2b", "1/3", "2/3", 0], ["S", "2b", "1/3", "2/3", 0.3759]]}}, "notes_on_the_results": {"notes": ["The states at the Fermi level are averaged over about 0.1 eV. The mesh of k-points doesn't resolve so few, so they and the Sommerfeld coefficient are only rough.", "Through its 4 S, Hg shares corners with 12 Hg (Hg–S–Hg 109 to 110°).", "The formation energy is relative to solid Hg and orthorhombic S₈.", "The crystal lies 44 meV per atom above another structure of this formula, a measured one (COD 9012082) in space group P3_221. That structure has a formation energy of −0.242 eV per atom and 23.9 Å³ per atom, and is listed with 6 atoms in its primitive cell. On its own mesh of k-points, that structure's gap is 1.7 eV in r²SCAN+rVV10.", "No lower state came from starting with parallel spins.", "Any gap is under 0.05 eV, as the valence and conduction bands touch or nearly do.", "With spin–orbit coupling any gap is at most 0.05 eV.", "Its bands, in r²SCAN+rVV10, touch or overlap only slightly, and that functional can close a real gap."]}, "run_times": {"relaxation_and_ground_state": ["The learned potential PET-MAD, first guess at the structure, which DFT may not use (4 atoms): 11 s on 4 vCPUs (AMD EPYC).", "Our DFT code, r²SCAN+rVV10 single point, 4 runs (4 atoms): from 6 s (405 k-points, light settings) to 11 s (405 k-points, spin-polarised, light settings) on 4 vCPUs (AMD EPYC), summing to 33 s.", "Our DFT code, r²SCAN+rVV10 relaxation (4 atoms, 486 k-points, 5 steps): 11 s on 4 vCPUs (AMD EPYC).", "Our DFT code, r²SCAN+rVV10 relaxation (4 atoms, 2,560 k-points, 5 steps): 18 s on 16 vCPUs (AMD EPYC).", "Our DFT code, r²SCAN+rVV10 single point with band energies, 3 runs (4 atoms, 600 k-points): from 8 s (bands at 5 k-points) to 16 s (bands at 188 k-points) on 4 vCPUs (AMD EPYC), summing to 33 s.", "Our DFT code, r²SCAN+rVV10 single point with band energies (4 atoms, 600 k-points, bands at 502 k-points): 8 s on 16 vCPUs (AMD EPYC).", "Our DFT code, r²SCAN+rVV10 single point with density of states (4 atoms, 1,764 k-points): 19 s on 4 vCPUs (AMD EPYC).", "Our DFT code, r²SCAN+rVV10+SOC single point with density of states (4 atoms, 1,764 k-points): 27 s on 16 vCPUs (AMD EPYC).", "Our DFT code, r²SCAN+rVV10+SOC single point with band energies (4 atoms, 1,764 k-points, bands at 8 k-points): 13 s on 16 vCPUs (AMD EPYC).", "Together these used 25 vCPU-minutes."]}}